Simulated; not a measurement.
{"formula": "NiTe", "space_group": "P6_3/mmc", "property": "a calculation that gave no result", "of": {"calculation": "the vibrations' shifts with pressure"}, "method": {"name": "the vibrations' shifts with pressure, for the crystal as relaxed in r²SCAN", "program": "dft"}, "notes": ["The remaining notes are on the crystal's structure and ground state.", "A real form can lie above another if it is made at high pressure or temperature. DFT can also misrank two forms, as r²SCAN puts rutile above anatase, and hcp Co above bcc."], "caution": "The crystal's structure or ground state is in some doubt; see the notes after the results.", "structure": {"cell": {"a": 4.007, "c": 5.321}, "sites": [["Ni", "2a", 0, 0, 0], ["Te", "2c", "1/3", "2/3", 0.25]], "relaxed_in": "r²SCAN", "starting_structure": "a calculated one from the Materials Project"}, "ground_state": {"method": "r²SCAN", "program": "dft", "energy_above_hull_meV_per_atom": 46, "magnetic_order": "antiferromagnetic", "kind_of_order_is_decided_in_this_method": false}, "notes_on_the_results": {"notes": ["The force constants of the relaxed, squeezed and stretched cells couldn't all be had. The electrons settled in another magnetic state.", "The remaining notes are on the crystal's structure and ground state.", "Another structure of this formula, one built by analogy with a form of NiSe, in space group R3m, lies 42 meV per atom below the crystal.", "The magnetic order is undecided, since the lowest states are too close to rank with confidence. DFT often gives a metal weak moments that the real one lacks, so this one's may not be real."]}, "run_times": {"this_calculation": ["r²SCAN relaxation in a fixed cell, 6 runs (4 atoms, 3,757 k-points, spin-polarised, 1 step): 13 to 18 s each on 16 vCPUs (AMD EPYC), summing to 92 s.", "r²SCAN finite-difference Γ-point phonons with their ground state, 3 runs (4 atoms, 3,328 k-points, spin-polarised): 5.7 to 9.0 min each on 16 vCPUs (AMD EPYC), summing to 21 min.", "Together these used 6.1 vCPU-hours."]}}